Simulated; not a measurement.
{"formula": "Ba2FeNi2N2", "space_group": "Cmce", "property": "magnetic moments under pressure", "method": {"name": "r²SCAN, from cells of slightly less and more volume with the shape and atoms relaxed, at 0 K", "program": "dft", "known_error": "In our tests of r²SCAN on three strongly magnetic metals, the net moment's fall with pressure was within 12% of the measured one in two of them, but three times too small in YFe₂, and in 29 crystals whose d ln m/d ln V was 1 or more, another meta-GGA found no magnetic order in half, and typically differed by a factor of two in the rest."}, "notes": ["The remaining notes are on the crystal's structure and ground state.", "r²SCAN can give a metal moments that are too large, or that the real one lacks, and can choose the wrong order."], "caution": "The crystal's structure or ground state is in some doubt; see the notes after the results.", "structure": {"cell": {"a": 7.121, "b": 10.426, "c": 7.506}, "sites": [["Ba", "8f", 0, 0.1663, 0.4126], ["Fe", "4a", 0, 0, 0], ["Ni", "8e", 0.25, 0.4239, 0.25], ["N", "8f", 0, 0.0745, 0.7733]], "relaxed_in": "r²SCAN", "starting_structure": "a calculated one, made by putting other elements into a structure from the Materials Project or the Crystallography Open Database and relaxing it with the learned potential PET-OMat"}, "values": {"log_moment_slope_with_log_volume": 0.82, "hydrostatic_bulk_modulus_GPa": 69.6}, "ground_state": {"method": "r²SCAN", "program": "dft", "energy_above_hull_meV_per_atom": 64, "magnetic_order": "antiferromagnetic"}, "notes_on_the_results": {"notes": ["With 2% less and more volume (steps of 0.02 in ln V), and the shape and atoms relaxed, in the same magnetic order, the pressure changes by +1.46 and −1.33 GPa, which is a bulk modulus of 69.6 GPa. Each 1% of volume changes a by 0.13%, b by 0.46% and c by 0.41%.", "The integral of the spin density's size, which is 0.59 μB per atom, changes by −1.63% when squeezed and by +1.63% when stretched, so d ln m/d ln V is 0.82.", "The remaining notes are on the crystal's structure and ground state.", "The crystal's relaxation began in space group Aea2 with 14 atoms in the primitive cell, and ended within 0.03 Å of the higher symmetry of space group Cmce.", "Without a U, r²SCAN may turn an insulating nitride with moments into a metal: in our tests HSE06 opened a gap of over 0.3 eV in 12 of 40 such metals."]}, "run_times": {"this_property": ["r²SCAN relaxation in a fixed cell, 6 runs (28 atoms, 180 k-points, spin-polarised): from 63 s (4 steps) to 2.8 min (3 steps) on 16 vCPUs, summing to 12 min."]}}